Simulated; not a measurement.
{"formula": "CeY2S3", "space_group": "Immm", "property": "magnetic ground state among collinear orders", "method": {"name": "r²SCAN", "program": "dft", "known_error": "On compounds of Ce, Yb and the actinides in our tests, it told rightly whether a magnet has a net moment or is an antiferromagnet in 29 of 41, and gave moments to 30 of 43 that have no magnetic order. Its competing phases and elements may have used any of our builds. Put on one zero, their energies agreed within 0.13 meV per atom in nine of ten, but about one magnetic run in fifty ended in another state."}, "notes": ["The moments are spins alone, and a site's is that within a sphere whose radius is about 0.4 of its atom's shortest bond.", "r²SCAN leaves the 4f electron of trivalent Ce at the Fermi level, which can make an insulator a metal. A partly filled 4f shell has several states in r²SCAN, and a calculation can end in one that is up to 0.1 eV per atom above the lowest.", "r²SCAN can give a metal moments that are too large, or that the real one lacks, and can choose the wrong order.", "The moment on Ce is the spin alone, without the orbital moment, which opposes the spin and is usually larger."], "caution": "Some of these results are doubtful; see the notes after them.", "values": {"magnetic_order": "antiferromagnetic", "kind_of_order_is_decided_in_this_method": true, "net_moment_μB_per_formula_unit": 0.0, "site_moments_μB": {"Ce": [0.95, -0.95]}, "list_of_orders": [{"order": "spins opposed in all of the Ce–Ce pairs at 3.93 Å, none at 5.62 Å, all at 6.86 Å and half at 6.90 Å", "energy_meV_per_magnetic_atom": -32}, {"order": "the ground state's order (spins opposed in all of the Ce–Ce pairs at 3.93 Å, all at 5.62 Å, none at 6.86 Å and half at 6.90 Å)", "energy_meV_per_magnetic_atom": -31}, {"order": "spins opposed in none of the Ce–Ce pairs at 3.93 Å, all at 5.62 Å, all at 6.86 Å and half at 6.90 Å", "energy_meV_per_magnetic_atom": -20}, {"order": "parallel spins", "energy_meV_per_magnetic_atom": 0}]}, "structure": {"cell": {"a": 3.944, "b": 5.629, "c": 11.962}, "sites": [["Ce", "2a", 0, 0, 0], ["Y", "4i", 0, 0, 0.3362], ["S", "2d", 0.5, 0, 0.5], ["S", "4j", 0.5, 0, 0.1751]], "relaxed_in": "r²SCAN", "starting_structure": "a calculated one from the Alexandria database"}, "ground_state": {"method": "r²SCAN", "program": "dft", "energy_above_hull_meV_per_atom": 14}, "notes_on_the_results": {"notes": ["By their coarse meshes of k-points, the list's energies can be several meV off.", "Spins are opposed in all of the Ce–Ce pairs at 3.94 Å and in all at 5.63 Å. The spins form alternating (110) layers, 3.2 Å apart. The pairs that S bridges at over 140° are Ce–S–Ce at 5.63 Å (180°), all opposed.", "This is the lowest state found from six collinear starts. The list's distances and energies, per Ce, are from rougher runs with fewer k-points, on the structure relaxed from parallel spins. With the two compared states relaxed and with the full k-points, this state lies 31 meV per Ce below parallel spins. The order that is lowest in the list has no final run to set against this one, so the pattern of the opposed spins is in doubt. The list leaves out further states, from +4.7 up."]}}